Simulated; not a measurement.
{"property": "core-level binding energies and their shifts (XPS)", "surface": "hydroxylated monoclinic HfO₂(-111), with 2.3 terminal OH and 2.3 bridging OH per nm²", "species": "What this step leaves on the surface.", "step": "First ligand exchange, on hydroxylated monoclinic HfO₂(-111), with 2.3 terminal OH and 2.3 bridging OH per nm²: Ta(NMe₂)₅ binds at O–H and loses NMe₂ as HNMe₂", "equation": "O–H* + Ta(NMe₂)₅ → O–Ta(NMe₂)₄* + HNMe₂", "notation": "A star marks what is bound to the surface. NMe₂ is dimethylamido.", "molecules": ["Ta(NMe₂)₅, pentakis(dimethylamido)tantalum (PDMAT)", "HNMe₂, dimethylamine"], "structure_from": "r²SCAN+rVV10 in our DFT code relaxed it, after a search with a learned potential. In that functional the step's energy is -2.36 eV, where a negative one is downhill. That doesn't show that the step occurs, and the product may have lower forms.", "series": ["Core levels after a step on several surfaces: Ta(NMe₂)₅ binds at X–H and loses NMe₂ as HNMe₂, changing the surface", "Core levels after a step on hydroxylated monoclinic HfO₂(-111), with 2.3 terminal OH and 2.3 bridging OH per nm²: TaL₅ binds at O–H and loses L as HL, changing the ligand L", "Core levels after a step on hydroxylated monoclinic HfO₂(-111), with 2.3 terminal OH and 2.3 bridging OH per nm²: a precursor of Ta binds at O–H and loses NMe₂ as HNMe₂, changing the rest of the precursor", "Core levels after a step on hydroxylated monoclinic HfO₂(-111), with 2.3 terminal OH and 2.3 bridging OH per nm²: Ta(NMe₂)₅ loses one NMe₂ after another, the first as it arrives from the gas, changing the number of ligands already lost"], "slab": "The slab was cut from the bulk crystal, with 3 trilayers, of which the lowest is held. Water was split on it, at places that were sought with the learned potential PET-MAD and ranked in r²SCAN+rVV10. Its back has the same ending, which is held too. Here its cell has 78 O, 36 Hf, 35 H, Ta, 8 C and 4 N in all, on 1.31 nm², which makes 0.76 of the added species per nm². A terminal OH can lean over to bridge two Hf at almost no change of energy, so an adsorbate can move it. On the like face of ZrO₂ every OH is bridging.", "definition": "A binding energy is the energy that takes one electron out of that atom's core shell, with the other electrons relaxed and the nuclei held, as in the main line of an X-ray photoelectron spectrum (XPS). It counts from the clean face's vacuum level, with the substrate's own lines held where they are on the clean face, as spectra are aligned in practice. A measured spectrum counts from the sample's Fermi level, and so lies several eV lower, so it's the distances between the lines here, the substrate's included, that compare with one. A shift is this line less the other, so that a positive one is a higher binding energy. Its initial-state part is the change in the depth of the shell's Kohn–Sham level without a hole, and its final-state part is the rest, which is negative where the hole is better screened. Satellites, multiplets and vibrations are left out.", "method": "Plane-wave PAW DFT in VASP 6.6.1, in r²SCAN, HSE06 and PBEsol, all on that one structure, with a cutoff of 450 eV, real-space projectors, Gaussian smearing of 0.05 eV, the Γ point, and the Coulomb kernel cut off across the vacuum. The PAW files are O, Hf_sv_GW, H, Ta_pv, C and N_GW. Each energy is the difference of two self-consistent total energies, with and without the hole (ΔSCF). The hole is spherical and has no spin, and the rest of the core is frozen. The runs have no spin. The electron leaves the slab. Our own classical correction turns the thin slab, with a hole in every cell, into a thick solid with one hole. It treats the hole as a charge in a layered dielectric (after Komsa and Pasquarello, Phys. Rev. Lett. 110, 095505, 2013), whose permittivity is the slab's own answer to a field in r²SCAN. With a hole the bands' fillings are held, with few or no empty bands, so VASP's warnings of too few bands and of their order are expected. The energy is minimised until a step gains under 3 meV, or for at most 16 steps (twice, if those still gain over 30), in PBEsol from the ground state's orbitals, and then in each other functional from the last one's. That aims at the state which grows out of the ground state, though where the hole pulls an empty level down, electrons can drift into it. Charges are Bader's, from critic2, and count the hole's own. They're only a rough guide to a shift, since a hole makes its atom's basin swell, and the border between two atoms of one element moves easily. So a species' gain of Bader electrons overstates what the hole draws from the slab, most of all where its atom is bonded to the surface. A bond here is a distance within about 0.4 Å of the sum of two covalent radii.", "scale": "The calculation gives only differences, so each functional is made to match one measured line of each element, which no shift depends on: Ta 4f7/2 at 21.6 eV from the Fermi level in tantalum (as given by the X-Ray Data Booklet), with HSE06 made to match r²SCAN on TaCl5 gas instead; N 1s at 405.52 eV in NH3 gas (as given by Jana and Herbert, 2023); C 1s at 290.84 eV in CH4 gas (as given by Wang and Chong, 2025); O 1s at 539.9 eV in H2O gas (as given by Ozaki et al., 2016); Hf 4f7/2 at 14.2 eV from the Fermi level in hafnium (as given by the X-Ray Data Booklet), with HSE06 made to match r²SCAN on HfCl4 gas instead. ", "known_errors": "Our lab check was on OH, water and small molecules on oxides, half of them on TiO₂. r²SCAN missed 14 measured shifts between two lines of one element in one sample by 0.30 eV on average, or 11% of their mean size (HSE06 by 0.31 eV and PBEsol by 0.29 eV), and by 1.1 at most, and had the right sign in 14 of the 14 of 0.2 eV or more. It missed 4 distances between lines of unlike elements by 0.34 eV on average, or 0.16% (HSE06 by 0.26 eV and PBEsol by 0.53 eV), and by 0.5 at most. That met our own marks. It had no case like this one, with such a species on this sort of substrate, so these values' errors may be larger. A transition metal's own line in a compound is less sure: r²SCAN missed 6 measured shifts of Ti, Cr, Fe and Co between gases by 0.45 eV on average, or 18% (HSE06 by 0.30 eV). The scale of Ta and Hf is set in a metallic crystal, and carries over to other materials less well. On such scales r²SCAN's binding energies of gases were off from measurements by -0.1 to +0.1 eV for Sn, -1.2 to -0.3 eV for Ti, -1.1 to -0.3 eV for Cr, +0.3 to +0.4 eV for Fe and +0.2 to +0.9 eV for Co (at most 0.3%), and no other element was tested. A distance between such a line and another element's has that error too, and shifts between like compounds should be surer. On the molecules by which we chose the PAW files, r²SCAN's shifts differed on average from those of all-electron PySCF, whose whole core relaxes, by 0.19 eV for Ta (6%; 3 molecules; 0.07 eV in the final-state part alone), 0.04 eV for N (1%; 8 molecules; 0.02 eV in the final-state part alone), 0.05 eV for C (1%; 10 molecules; 0.03 eV in the final-state part alone), 0.03 eV for O (2%; 8 molecules; 0.05 eV in the final-state part alone) and 0.04 eV for Hf (2%; 3 molecules; 0.25 eV in the final-state part alone). In tests on a few insulators and semiconductors, a line moved by 0.03 eV on average and 0.16 at most with the holes twice as far apart, at the same coverage (21 holes, in PBEsol); by 0.03 eV on average and 0.10 at most with a thicker slab (9 holes, in PBEsol); by 0.01 eV on average and 0.08 at most with a finer k-mesh (15 holes, in PBEsol); by 0.03 eV on average and 0.13 at most with a cutoff of 600 eV and exact projectors (9 holes, in r²SCAN). Between our thin slabs of one compound, the distance of the substrate's own lines from each other varies by up to about 0.4 eV (0.7 in SrTiO₃). No shift of a surface species from a free molecule was checked against measurements, and such a one also has the error of the face's vacuum level. The lines are for this coverage, and include the field of the species in the other cells. In three PBEsol tests outside metals, a quarter of the coverage moved a line by 0.14 to 0.37 eV, or 14 to 27% of the species' change to the vacuum level. A line also depends on its structure: bonds 0.02 Å shorter moved one molecule's Hf 4f by 0.22 eV.", "substrate": {"about": "Its own lines are of a hole on one atom near the clean slab's middle, which is only 5 Å under its outermost atoms, moved by their initial-state shifts to the mean of that element's atoms there.", "binding_energy_eV": {"Hf 4f7/2": {"r²SCAN": 21.33, "HSE06": 21.31, "PBEsol": 20.97}, "O 1s": {"r²SCAN": 535.2, "HSE06": 535.2, "PBEsol": 535.35}}, "standard_deviation_of_those_atoms'_levels_in_r²SCAN_eV": {"Hf": 0.05, "O": 0.21}, "electronic_permittivity_in_the_slab's_middle_in_r²SCAN": 4.5, "change_of_the_vacuum_level_from_the_clean_face's_in_r²SCAN_eV": -0.84}, "lines": [{"line": "Ta 4f7/2", "atom": "Ta1", "which_is": "Ta in C8H24N4Ta, bonded to 4 N, and to 2 O of the surface", "atoms_like_it_with_itself": 1, "bond_lengths_ang": {"N": [1.99, 2.04, 2.04, 2.29], "surface O": [1.97, 2.21]}, "height_over_the_clean_face's_outermost_heavy_atom_ang": 1.2, "binding_energy_eV": {"r²SCAN": 30.17, "HSE06": 30.18, "PBEsol": 29.61}, "shifts": [{"from": "free Ta(NMe2)5's Ta bonded to 5 N", "eV": {"r²SCAN": 0.8, "HSE06": 0.84, "PBEsol": 0.72}, "initial-state_part_in_r²SCAN_eV": 1.65, "final-state_part_in_r²SCAN_eV": -0.85}], "in_r²SCAN": {"bader_charge_without_and_with_the_hole_e": [2.71, 2.45], "species'_gain_of_bader_electrons_with_the_hole": 0.33, "correction_for_the_hole's_images_already_included_eV": 2.82}}, {"line": "N 1s", "atom": "N2", "which_is": "N in C8H24N4Ta, bonded to 2 C and Ta, and to Hf of the surface", "atoms_like_it_with_itself": 1, "bond_lengths_ang": {"C": [1.46, 1.47], "Ta": [2.29], "surface Hf": [2.36]}, "height_over_the_clean_face's_outermost_heavy_atom_ang": 0.8, "binding_energy_eV": {"r²SCAN": 402.8, "HSE06": 402.9, "PBEsol": 402.93}, "shifts": [{"from": "free Ta(NMe2)5's N bonded to 2 C and Ta (the mean of 5 such atoms, at 402.88 eV in r²SCAN, which lie from 402.74 to 403.32)", "eV": {"r²SCAN": -0.08, "HSE06": -0.05, "PBEsol": -0.12}, "initial-state_part_in_r²SCAN_eV": 0.78, "final-state_part_in_r²SCAN_eV": -0.86}], "in_r²SCAN": {"bader_charge_without_and_with_the_hole_e": [-1.28, -1.2], "species'_gain_of_bader_electrons_with_the_hole": 0.2, "correction_for_the_hole's_images_already_included_eV": 2.73}}, {"line": "C 1s", "atom": "C3", "which_is": "C in C8H24N4Ta, bonded to 3 H and N", "atoms_like_it_with_itself": 8, "bond_lengths_ang": {"H": [1.09, 1.1, 1.1], "N": [1.45]}, "height_over_the_clean_face's_outermost_heavy_atom_ang": 2.8, "binding_energy_eV": {"r²SCAN": 290.72, "HSE06": 290.75, "PBEsol": 290.67}, "shifts": [{"from": "free Ta(NMe2)5's C bonded to 3 H and N", "eV": {"r²SCAN": 0.05, "HSE06": 0.07, "PBEsol": 0.02}, "initial-state_part_in_r²SCAN_eV": 0.84, "final-state_part_in_r²SCAN_eV": -0.79}], "in_r²SCAN": {"bader_charge_without_and_with_the_hole_e": [0.39, -0.73], "species'_gain_of_bader_electrons_with_the_hole": 0.15, "range_of_the_like_atoms'_initial-state_shifts_from_this_one_eV": [-0.19, 0.24], "correction_for_the_hole's_images_already_included_eV": 2.97}}, {"line": "N 1s", "atom": "N4", "which_is": "N in C8H24N4Ta, bonded to 2 C and Ta", "atoms_like_it_with_itself": 3, "bond_lengths_ang": {"C": [1.45, 1.46], "Ta": [2.04]}, "height_over_the_clean_face's_outermost_heavy_atom_ang": 2.7, "binding_energy_eV": {"r²SCAN": 403.0, "HSE06": 403.03, "PBEsol": 403.14}, "shifts": [{"from": "free Ta(NMe2)5's N bonded to 2 C and Ta (the mean of 5 such atoms, at 402.88 eV in r²SCAN, which lie from 402.74 to 403.32)", "eV": {"r²SCAN": 0.11, "HSE06": 0.09, "PBEsol": 0.09}, "initial-state_part_in_r²SCAN_eV": 1.03, "final-state_part_in_r²SCAN_eV": -0.92}], "in_r²SCAN": {"bader_charge_without_and_with_the_hole_e": [-1.25, -1.18], "species'_gain_of_bader_electrons_with_the_hole": 0.2, "range_of_the_like_atoms'_initial-state_shifts_from_this_one_eV": [-0.23, 0.24], "correction_for_the_hole's_images_already_included_eV": 2.93}}, {"line": "O 1s", "atom": "O5", "which_is": "surface O bonded to H and Hf, and to Ta of the species", "atoms_like_it_with_itself": 1, "bond_lengths_ang": {"H": [0.96], "Hf": [2.16], "species Ta": [2.21]}, "height_over_the_clean_face's_outermost_heavy_atom_ang": 0.1, "binding_energy_eV": {"r²SCAN": 536.58, "HSE06": 536.57, "PBEsol": 536.56}, "shifts": [{"from": "the substrate's own line", "eV": {"r²SCAN": 1.38, "HSE06": 1.38, "PBEsol": 1.21}, "initial-state_part_in_r²SCAN_eV": 0.57, "final-state_part_in_r²SCAN_eV": 0.81}], "in_r²SCAN": {"bader_charge_without_and_with_the_hole_e": [-1.3, -0.83], "correction_for_the_hole's_images_already_included_eV": 2.66}}, {"line": "Hf 4f7/2", "atom": "Hf6", "which_is": "surface Hf bonded to 6 O, and to N of the species", "atoms_like_it_with_itself": 1, "bond_lengths_ang": {"O": [2.04, 2.11, 2.2, 2.21, 2.21, 2.21], "species N": [2.36]}, "height_over_the_clean_face's_outermost_heavy_atom_ang": -1.5, "binding_energy_eV": {"r²SCAN": 21.33, "HSE06": 21.34, "PBEsol": 20.97}, "shifts": [{"from": "the substrate's own line", "eV": {"r²SCAN": 0.01, "HSE06": 0.03, "PBEsol": -0.01}, "initial-state_part_in_r²SCAN_eV": 0.07, "final-state_part_in_r²SCAN_eV": -0.06}], "in_r²SCAN": {"bader_charge_without_and_with_the_hole_e": [2.65, 2.76], "correction_for_the_hole's_images_already_included_eV": 2.53}}, {"line": "O 1s", "atom": "O7", "which_is": "surface O bonded to 2 Hf, and to Ta of the species", "atoms_like_it_with_itself": 1, "bond_lengths_ang": {"Hf": [2.08, 2.21], "species Ta": [1.97]}, "height_over_the_clean_face's_outermost_heavy_atom_ang": -0.6, "binding_energy_eV": {"r²SCAN": 535.09, "HSE06": 535.09, "PBEsol": 535.21}, "shifts": [{"from": "the substrate's own line", "eV": {"r²SCAN": -0.12, "HSE06": -0.11, "PBEsol": -0.14}, "initial-state_part_in_r²SCAN_eV": -0.05, "final-state_part_in_r²SCAN_eV": -0.07}], "in_r²SCAN": {"bader_charge_without_and_with_the_hole_e": [-1.26, -0.78], "correction_for_the_hole's_images_already_included_eV": 2.63}}], "agreement_of_the_functionals": {"shifts_whose_sign_they_agree_on": 3, "shifts_whose_sign_they_disagree_on": 0, "other_shifts_within_0.1_eV_of_zero_in_one_or_more": 4, "their_mean_span": "0.07 eV, or 20% of the shifts' mean size"}, "clean_face's_top_atoms'_binding_energies_in_r²SCAN_eV": ["O bonded to H and Hf, 0.0 Å deep: 535.96", "Hf bonded to 7 O, 1.9 Å deep: 21.28", "Hf bonded to 7 O, 2.2 Å deep: 21.59", "O bonded to H and 2 Hf, 0.6 Å deep: 536.22", "O bonded to 3 Hf, 1.3 Å deep: 534.75", "O bonded to 3 Hf, 1.2 Å deep: 535.15", "Hf bonded to 6 O, 1.9 Å deep: 21.52", "O bonded to 4 Hf, 2.8 Å deep: 535.51", "O bonded to 3 Hf, 2.0 Å deep: 534.75", "O bonded to 3 Hf, 1.7 Å deep: 535.11", "O bonded to 3 Hf, 3.2 Å deep: 535.19"], "structure": {"about": "In Å, with z along the outward normal. The atoms with lines are numbered, and the rest of the species and the slab's nearest atoms follow.", "cell_ang": [[11.87, 0.0, 0.0], [-4.945, 11.033, 0.0], [0.0, 0.0, 26.0]], "atoms": ["Ta1 0.00 0.00 0.00", "N2 -2.05 0.93 -0.43", "C3 0.56 2.73 1.60", "N4 0.43 1.29 1.52", "O5 0.81 1.70 -1.16", "Hf6 -2.21 0.33 -2.71", "O7 -0.41 -0.61 -1.83", "C -3.20 0.28 0.21", "C -2.14 2.35 -0.06", "H -3.21 0.45 1.29", "H -3.18 -0.79 0.03", "H -4.15 0.69 -0.18", "H -1.38 2.93 -0.60", "H -1.95 2.48 1.01", "H -3.13 2.76 -0.28", "C 2.06 -2.27 0.37", "N 1.84 -0.85 0.22", "C 3.10 -0.16 0.31", "H 1.21 -2.86 0.03", "H 2.26 -2.54 1.42", "H 2.95 -2.60 -0.20", "H 3.64 -0.41 1.23", "H 2.98 0.93 0.29", "H 3.80 -0.45 -0.50", "C 1.03 0.71 2.71", "H 0.23 3.22 0.69", "H 1.60 3.01 1.78", "H -0.03 3.14 2.44", "H 0.46 0.98 3.62", "H 1.07 -0.38 2.66", "H 2.06 1.07 2.85", "C -1.36 -1.48 2.33", "N -0.94 -1.49 0.94", "C -1.35 -2.73 0.31", "H -1.21 -0.51 2.79", "H -2.43 -1.73 2.40", "H -0.81 -2.24 2.91", "H -0.90 -3.59 0.82", "H -2.44 -2.86 0.36", "H -1.04 -2.76 -0.74", "H 1.63 1.94 -0.72", "O -0.96 1.88 -3.13", "H 7.11 -1.92 -0.66", "Hf 0.49 -1.52 -3.46", "O -1.22 -0.63 -4.31", "Hf 1.02 2.40 -3.19", "O -4.01 0.32 -3.98", "O -3.17 -1.65 -2.50", "O -3.34 2.21 -2.48", "O -0.72 -3.12 -2.97", "O 2.32 -1.56 -2.47", "O 3.06 2.08 -2.50", "Hf 3.54 0.00 -3.14", "Hf -2.07 3.72 -3.14", "H -4.02 5.45 -0.72", "Hf 3.38 -3.40 -2.92", "O 6.31 -1.86 -1.20", "O -0.03 4.24 -2.89", "O -4.85 5.52 -1.20", "O 1.49 0.47 -3.87", "H -5.63 3.95 -1.46", "H 5.57 -3.40 -1.45", "Hf -2.74 -3.66 -3.13", "O 5.06 -4.16 -1.84"]}, "run_times": ["the ground state of a slab in VASP, in PBEsol and then r²SCAN and then HSE06, with its answer to a field (162 atoms): 4,277 s on 16 vCPUs (AMD EPYC).", "a core hole of a slab in VASP, in PBEsol and then r²SCAN and then HSE06, 7 runs (162 atoms): 2,355 to 3,649 s each on 16 vCPUs (AMD EPYC)."]}